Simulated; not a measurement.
{"formula": "YAuSn", "space_group": "F-43m", "property": "phonon spectrum", "method": {"name": "harmonic phonons by finite displacements in r²SCAN", "program": "The DFT code for the forces and phonopy 4.13 for the interpolation, with our own scripts for the force constants and sums", "known_error": "In our tests of r²SCAN on insulators without moments, the highest optical frequency at Γ, without any longitudinal shift, was typically 1.3% from the measured one (91 crystals) and the entropy at 298 K 1.2% (62), with nine in ten within about 6 and 4%, but one soft polar mode was 30% too low."}, "notes": ["The force constants are from frozen waves at 6 distinct wavevectors, on a superlattice that is at least 13 Å across.", "The sums over the modes are given whether or not the crystal survives to each temperature, and leave out anharmonicity and thermal expansion.", "An instability between the calculated wavevectors could be missed, as could a weak one to a uniform strain.", "The Debye temperature is that of a Debye spectrum with the same mean frequency, and can lie far from the usual one, which rests on the sound waves.", "The dispersion's lines are in the reciprocal axes of the conventional cell, and run from Γ up to the wave that doubles the primitive cell. A point with * is interpolated, which is least sure for the lowest branches, and can make a real mode imaginary. Without the LO–TO splitting, its longitudinal modes may be too low at ζ = 0, and any interpolated point is less sure.", "The values leave out spin–orbit coupling.", "The remaining notes are on the crystal's structure and ground state.", "In an intermetallic compound, boride, carbide or silicide of a transition metal, the gap in r²SCAN can be too wide as well as too narrow.", "With spin–orbit coupling a gap in r²SCAN is usually too narrow, so it needn't be nearer the real one than the gap without."], "caution": "Some of these results are doubtful; see the notes after them.", "structure": {"cell": {"a": 6.697}, "sites": [["Y", "4a", 0, 0, 0], ["Au", "4c", 0.25, 0.25, 0.25], ["Sn", "4b", 0.5, 0.5, 0.5]], "relaxed_in": "r²SCAN", "starting_structure": "a calculated one from the Alexandria database"}, "values": {"has_imaginary_modes": false, "highest_frequency_cm-1": 186, "optical_frequencies_at_gamma_cm-1": [131, 131, 131, 166, 166, 166], "frequencies_at_zone_boundary_cm-1": {"L": [61, 61, 90, 128, 128, 132, 164, 164, 186], "X": [73, 73, 98, 103, 108, 108, 181, 181, 183]}, "dispersion_cm-1": {"(ζ, 0, 0)": {"ζ = 0": [0, 0, 0, 131, 131, 131, 166, 166, 166], "ζ = 1/4*": [27, 27, 48, 128, 128, 133, 163, 170, 170], "ζ = 1/2": [50, 50, 81, 121, 121, 128, 164, 177, 177], "ζ = 3/4*": [66, 66, 95, 112, 112, 112, 177, 180, 180], "ζ = 1": [73, 73, 98, 103, 108, 108, 181, 181, 183]}, "(ζ, ζ, 0)": {"ζ = 0": [0, 0, 0, 131, 131, 131, 166, 166, 166], "ζ = 1/4*": [35, 38, 65, 124, 128, 133, 162, 171, 173], "ζ = 1/2": [60, 65, 90, 109, 129, 134, 162, 173, 182], "ζ = 3/4*": [71, 75, 89, 102, 115, 127, 174, 177, 184], "ζ = 1": [73, 73, 98, 103, 108, 108, 181, 181, 183]}, "(ζ, ζ, ζ)": {"ζ = 0": [0, 0, 0, 131, 131, 131, 166, 166, 166], "ζ = 1/8*": [23, 23, 43, 128, 131, 131, 166, 166, 170], "ζ = 1/4*": [42, 42, 77, 123, 130, 130, 165, 165, 177], "ζ = 3/8*": [56, 56, 90, 127, 129, 129, 164, 164, 183], "ζ = 1/2": [61, 61, 90, 128, 128, 132, 164, 164, 186]}}, "density_of_states": {"bin_width_cm-1": 10, "percent_of_modes": [0, 0, 0, 1, 2, 4, 10, 6, 7, 3, 5, 9, 11, 8, 0, 0, 10, 14, 9]}, "mean_frequency_cm-1": 122, "mean_frequency_by_element_cm-1": {"Y": 153, "Au": 90, "Sn": 122}, "debye_temperature_of_the_mean_frequency_K": 234, "widest_gap_cm-1": 24, "branch_groups": [{"branches": 6, "range_cm-1": [0, 136], "kinetic_energy_percent": {"Au": 44, "Sn": 43, "Y": 13}}, {"branches": 3, "range_cm-1": [160, 186], "kinetic_energy_percent": {"Y": 74, "Sn": 14, "Au": 12}}], "zero_point_energy_meV_per_atom": 22.6, "vibrational_free_energy_meV_per_atom": {"50 K": 22, "100 K": 16, "200 K": -9, "298 K": -46, "600 K": -203, "1000 K": -471}, "vibrational_entropy_J_per_K_mol_atoms": {"50 K": 5.6, "100 K": 16.2, "200 K": 31.1, "298 K": 40.6, "600 K": 57.7, "1000 K": 70.4}, "isochoric_heat_capacity_J_per_K_mol_atoms": {"50 K": 10.7, "100 K": 19.2, "200 K": 23.2, "298 K": 24.2, "600 K": 24.7, "1000 K": 24.9}, "isochoric_specific_heat_at_298_K_J_per_g_K": 0.179, "mean_on_site_force_constant_N_per_m": {"Y": 131, "Au": 110, "Sn": 111}, "rms_displacement_along_one_axis_at_298_K_Å": {"Y": 0.08, "Au": 0.086, "Sn": 0.079}, "rms_displacement_along_one_axis_at_0_K_Å": {"Y": 0.038, "Au": 0.033, "Sn": 0.036}}, "ground_state": {"method": "r²SCAN", "program": "dft", "energy_above_hull_meV_per_atom": 0, "magnetic_order": "none"}, "notes_on_the_results": {"notes": ["With so small a gap the electrons are smeared by 0.15 eV, as a metal's are, which can put some of them across it.", "The band gap in r²SCAN is too small for Born charges, so the LO–TO splitting is left out near Γ, and the top of each band of modes may be too low. So may the highest frequency, and any gap between the bands may be too wide or not be real.", "The zone's boundary is listed only where a wave doubles the cell. The softest mode there has 73% of its kinetic energy on Au, 15% on Y and 13% on Sn, and moves the atoms mostly across the wavevector. Au moves furthest.", "The remaining notes are on the crystal's structure and ground state.", "Spin–orbit coupling takes the ground state's density of states at the Fermi level from 0.00 to 0.03 per eV per atom."]}, "run_times": {"this_property": ["r²SCAN single point (3 atoms, 12×12×12 k-mesh): 15 s on 4 vCPUs (Intel Xeon).", "r²SCAN single point, 14 runs: from 26 s (6 atoms, 864 k-points) to 99 s (12 atoms, 432 k-points) on 16 vCPUs (Intel Xeon), summing to 14 min.", "phonopy, phonon spectrum and thermal properties from given force constants (3 atoms): 2 s on 4 vCPUs (AMD EPYC).", "phonopy, phonon density of states from given force constants (3 atoms): 2 s on 4 vCPUs (AMD EPYC).", "phonopy, phonon dispersion from given force constants (3 atoms): 1 s on 4 vCPUs (AMD EPYC).", "Together these used 3.9 vCPU-hours."]}}